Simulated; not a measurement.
{"material": "amorphous SiO₂/largely crystalline HfO₂ with an oxide layer of 50% Ba and 50% Yb", "family": "dipole layers between amorphous silica and largely crystalline hafnia", "design": {"dopant": "Ba", "codopant": "Yb", "share": 50}, "added_cations_1e14_per_cm2": {"Ba": 3.63, "Yb": 3.63}, "method": "Learned potentials made this structure. NEP89 quenched the two films, and PET-MAD relaxed them, and then, with every mass set to 25 u, melted the middle of the stack at 5000 K, held it at 3200 K for 4.5 ps, cooled it to 1400 K in 9 ps and then to 100 K, and relaxed it. r²SCAN in VASP at 420 eV (PAW, Γ point, dipole correction) then relaxed it for up to 12 steps, towards 0.12 eV/Å. Atoms tagged 0 stayed where the potentials put them, and those tagged 2 moved as one body. A threshold shift is the vacuum step of a blank, which is the same stack with a layer of HfO₂, less this stack's. The learned potential is poor for open 4f shells, so it melted Lu in place of Yb, and only the DFT relaxation tells the two apart. There Yb is trivalent, with its 4f electrons held in the core, so their levels are left out of the gap. Our DFT code has no PAW file of Eu, Gd or Yb with 4f in the core, so VASP calculated these cells. The undoped ones are our DFT code's.", "check_against_measurements": "This method missed its check: for six elements, differences between mean shifts were 0.32 V off, where 0.25 was allowed and predicting no change gives 0.44. That supports a large change's direction, and not its size. The other quantities are unchecked. No measured shift was compared for Ba. No measured shift was compared for Yb.", "limits": "There is no silicon channel, gate metal or fixed charge, and the layer was put at the interface by hand. The potentials have no explicit long-range electrostatics. PET-MAD's energies favour large dipoles more than r²SCAN's do, so it probably exaggerates differences between layers. The slab's free faces can set its gap. The melt's height is fixed by an assumed volume for each oxide, which the added thickness mostly repeats.", "note": "This is one small glass. Its step scatters from glass to glass by 0.6 to 1.2 V, depending on the layer, so only the mean of many is a prediction. A state's shares are of its weight inside VASP's PAW spheres, and another division would give other shares.", "zero_of_the_shifts": "The blank only adds HfO₂ to HfO₂, which should shift nothing, yet its vacuum step lies 0.26 ± 0.05 V from that of the stack with no layer, for an unknown cause. So the zero of these shifts is unsure by about that much, and those from the blank were mostly more negative than the measured ones.", "threshold_shift_of_all_cells_V": {"mean": -0.922, "standard_error": 0.08, "cells": 127, "mean_from_the_stack_with_no_layer": -0.654}, "r2SCAN": {"vacuum_step_hafnia_less_silica_eV": -0.266, "slab_gap_eV": 4.165, "highest_filled_state_shares": {"Si": 0.0, "O": 0.95, "Hf": 0.0, "Yb": 0.04, "Ba": 0.01}, "lowest_empty_state_shares": {"Si": 0.0, "O": 0.14, "Hf": 0.85, "Yb": 0.01, "Ba": 0.0}, "threshold_shift_V": -1.755, "largest_force_left_eV_per_angstrom": 0.305, "dopants": {"Ba": {"effective_coordination_number": 5.13, "oxygen_bond_angstrom": 2.698, "share_of_its_oxygens_on_Si": 0.71, "share_of_its_oxygens_on_Hf": 0.33}, "Yb": {"effective_coordination_number": 5.34, "oxygen_bond_angstrom": 2.228, "share_of_its_oxygens_on_Si": 0.52, "share_of_its_oxygens_on_Hf": 0.52}}, "Si_O_Si_bridges": 41, "oxygens_on_one_Si": 14, "O_O_bonds": 0}, "structure_from_the_learned_potentials": {"cell_angstrom": [10.5, 10.5, 29.0], "elements": "Si O O Si O O Si O O O O O O O O O O O Si Si O Si O O O O Si Si O O Si O O Si Si O Si O Si Si O O O O Si Si O O O O O O O Si Si O O O Si Si Si O O Si O O O Si O O O Si O Hf Hf O Hf O O O Hf O O Hf O O O O O O Hf Hf Hf O O O O Hf O Hf Hf O O Hf Hf O O Hf O Hf Hf O Hf O Hf O Hf O O O O O Hf O O Hf O O O Hf O O O O O O O O O O O Hf O Hf O Yb Yb O O Ba Ba Yb Yb O O O Ba O Ba O O O", "tags": "110110010111001001101111011001000100010100000111100100100011011010001010111222122112212221121211222211121221122221121111221122121121211221221112111111111111111111", "positions_angstrom": [[5.418, 9.898, 10.761], [3.256, 6.452, 9.814], [6.627, 9.704, 5.262], [9.441, 1.558, 10.602], [10.397, 0.871, 11.768], [6.718, 4.893, 7.456], [4.509, 2.993, 8.169], [5.878, 2.916, 9.004], [7.6, 8.615, 7.554], [2.477, 0.077, 12.354], [6.164, 6.074, 12.241], [6.772, 9.869, 9.831], [5.556, 5.339, 5.119], [1.045, 4.351, 5.78], [4.144, 9.887, 9.748], [8.348, 3.036, 8.119], [1.243, 9.675, 5.393], [7.542, 4.406, 10.184], [2.511, 5.713, 11.118], [0.204, 8.68, 6.17], [5.218, 8.449, 11.534], [7.624, 8.415, 14.011], [5.295, 0.437, 11.931], [8.577, 4.279, 12.608], [4.457, 6.346, 7.239], [8.014, 1.944, 11.232], [6.497, 7.424, 11.554], [7.862, 9.688, 6.339], [9.864, 2.401, 6.083], [1.517, 4.591, 10.356], [4.021, 10.445, 8.279], [7.293, 3.114, 5.671], [2.915, 6.08, 5.146], [1.091, 3.158, 9.745], [3.371, 5.82, 8.301], [4.822, 3.277, 6.59], [7.117, 3.914, 8.7], [9.6, 0.576, 9.286], [1.555, 5.878, 6.035], [7.545, 3.512, 11.628], [3.652, 4.265, 8.719], [3.831, 10.454, 5.158], [1.917, 5.953, 7.617], [3.85, 1.557, 8.368], [6.113, 4.17, 6.118], [1.441, 0.446, 11.24], [7.0, 7.3, 9.959], [1.226, 4.661, 15.234], [2.156, 6.843, 16.566], [1.891, 1.73, 6.012], [5.171, 9.845, 7.297], [1.893, 1.872, 10.418], [8.015, 0.734, 6.828], [0.844, 2.901, 6.516], [3.051, 8.15, 16.137], [9.223, 9.119, 5.661], [2.683, 10.059, 7.443], [0.941, 3.118, 8.13], [10.35, 9.604, 9.186], [7.6, 8.611, 9.196], [2.395, 0.167, 5.957], [3.399, 4.952, 12.223], [7.76, 8.182, 12.314], [8.362, 2.306, 6.649], [1.128, 9.736, 10.16], [4.749, 7.971, 5.24], [0.517, 7.113, 5.778], [4.431, 6.442, 5.624], [9.174, 8.584, 9.698], [0.293, 8.938, 7.777], [10.075, 3.009, 10.274], [5.069, 9.499, 5.698], [4.569, 4.752, 14.934], [6.146, 2.32, 19.64], [0.97, 3.536, 16.86], [3.708, 9.142, 22.062], [4.825, 7.394, 22.35], [6.19, 0.391, 23.823], [4.348, 7.509, 19.943], [3.706, 5.648, 22.062], [4.823, 0.393, 22.348], [6.159, 9.016, 14.247], [4.893, 0.576, 20.211], [7.489, 9.136, 23.451], [3.708, 2.145, 22.06], [10.202, 7.303, 20.244], [8.958, 5.64, 22.062], [6.234, 2.137, 21.864], [8.633, 0.387, 23.873], [9.031, 5.61, 17.78], [0.576, 9.226, 19.815], [2.24, 9.141, 23.455], [8.995, 5.726, 19.724], [3.384, 3.895, 23.874], [1.008, 2.231, 18.724], [4.568, 3.414, 20.127], [8.633, 3.885, 23.872], [4.823, 3.896, 22.348], [8.638, 7.389, 23.879], [7.485, 2.136, 23.449], [2.706, 0.939, 16.2], [7.698, 3.698, 19.41], [3.469, 7.813, 14.595], [2.237, 2.143, 23.45], [4.675, 4.17, 16.831], [0.941, 3.893, 23.824], [8.96, 9.136, 22.061], [3.903, 9.549, 19.153], [7.882, 6.889, 14.593], [10.077, 7.388, 22.354], [10.073, 3.888, 22.349], [0.988, 9.132, 21.871], [7.488, 5.638, 23.451], [10.095, 0.434, 20.296], [7.724, 9.401, 19.716], [3.389, 7.395, 23.881], [9.598, 2.249, 19.381], [2.292, 10.417, 20.077], [3.948, 0.842, 14.728], [0.96, 1.777, 15.742], [6.236, 9.135, 21.867], [6.196, 7.389, 23.824], [2.449, 6.406, 18.553], [6.35, 5.583, 17.14], [6.191, 3.892, 23.822], [2.237, 5.644, 23.454], [1.984, 8.348, 18.757], [0.984, 2.137, 21.866], [7.404, 7.061, 19.634], [7.776, 4.066, 17.238], [6.236, 5.638, 21.866], [7.705, 0.913, 19.499], [0.986, 5.637, 21.868], [10.003, 3.993, 20.283], [7.645, 3.626, 15.354], [3.384, 0.394, 23.873], [8.957, 2.136, 22.058], [4.222, 8.212, 17.299], [0.946, 7.388, 23.829], [0.942, 0.393, 23.824], [3.614, 0.635, 17.961], [5.707, 7.046, 18.488], [4.155, 5.522, 18.215], [10.074, 0.387, 22.349], [3.007, 3.051, 16.944], [6.752, 5.038, 13.992], [2.72, 5.755, 14.147], [1.201, 5.005, 18.331], [9.432, 2.835, 17.411], [9.85, 7.693, 16.289], [9.148, 1.517, 14.468], [2.788, 1.955, 19.822], [4.322, 9.628, 13.517], [6.124, 9.1, 18.647], [8.804, 9.377, 14.57], [6.221, 3.382, 12.495], [3.929, 2.49, 12.625], [6.005, 2.857, 17.604], [9.632, 6.263, 11.473], [2.138, 9.487, 16.121], [1.573, 6.62, 12.074], [9.321, 9.12, 18.604]]}, "structure_after_r2SCAN": {"cell_angstrom": [10.5, 10.5, 29.0], "elements": "Si O O Si O O Si O O O O O O O O O O O Si Si O Si O O O O Si Si O O Si O O Si Si O Si O Si Si O O O O Si Si O O O O O O O Si Si O O O Si Si Si O O Si O O O Si O O O Si O Hf Hf O Hf O O O Hf O O Hf O O O O O O Hf Hf Hf O O O O Hf O Hf Hf O O Hf Hf O O Hf O Hf Hf O Hf O Hf O Hf O O O O O Hf O O Hf O O O Hf O O O O O O O O O O O Hf O Hf O Yb Yb O O Ba Ba Yb Yb O O O Ba O Ba O O O", "tags": "110110010111001001101111011001000100010100000111100100100011011010001010111222122112212221121211222211121221122221121111221122121121211221221112111111111111111111", "positions_angstrom": [[5.458, 9.888, 10.729], [3.251, 6.474, 9.794], [6.627, 9.704, 5.262], [9.438, 1.538, 10.577], [10.401, 0.852, 11.737], [6.718, 4.893, 7.456], [4.509, 2.993, 8.169], [5.881, 2.913, 8.998], [7.6, 8.615, 7.554], [2.5, 0.065, 12.322], [6.132, 6.032, 12.145], [6.805, 9.86, 9.799], [5.556, 5.339, 5.119], [1.045, 4.351, 5.78], [4.164, 9.902, 9.744], [8.348, 3.036, 8.119], [1.243, 9.675, 5.393], [7.568, 4.41, 10.163], [2.502, 5.708, 11.077], [0.204, 8.68, 6.17], [5.227, 8.427, 11.465], [7.676, 8.343, 13.869], [5.366, 0.42, 11.905], [8.569, 4.237, 12.568], [4.457, 6.346, 7.239], [8.002, 1.917, 11.179], [6.48, 7.372, 11.454], [7.862, 9.688, 6.339], [9.864, 2.401, 6.083], [1.478, 4.625, 10.302], [4.021, 10.445, 8.279], [7.293, 3.114, 5.671], [2.915, 6.08, 5.146], [1.08, 3.165, 9.743], [3.371, 5.82, 8.301], [4.822, 3.277, 6.59], [7.117, 3.914, 8.7], [9.601, 0.556, 9.262], [1.555, 5.878, 6.035], [7.547, 3.483, 11.586], [3.652, 4.265, 8.719], [3.831, 10.454, 5.158], [1.917, 5.953, 7.617], [3.85, 1.557, 8.368], [6.113, 4.17, 6.118], [1.452, 0.443, 11.224], [6.971, 7.263, 9.859], [1.163, 4.682, 15.016], [2.221, 6.796, 16.323], [1.891, 1.73, 6.012], [5.171, 9.845, 7.297], [1.889, 1.88, 10.409], [8.015, 0.734, 6.828], [0.844, 2.901, 6.516], [3.08, 8.135, 15.919], [9.223, 9.119, 5.661], [2.683, 10.059, 7.443], [0.941, 3.118, 8.13], [10.354, 9.588, 9.19], [7.618, 8.59, 9.183], [2.395, 0.167, 5.957], [3.4, 4.903, 12.123], [7.761, 8.132, 12.175], [8.362, 2.306, 6.649], [1.146, 9.732, 10.139], [4.749, 7.971, 5.24], [0.517, 7.113, 5.778], [4.431, 6.442, 5.624], [9.188, 8.552, 9.692], [0.293, 8.938, 7.777], [10.066, 2.994, 10.264], [5.069, 9.499, 5.698], [4.533, 4.672, 14.761], [6.171, 2.222, 19.275], [0.941, 3.493, 16.587], [3.754, 9.116, 21.655], [4.871, 7.368, 21.944], [6.236, 0.365, 23.416], [4.455, 7.491, 19.662], [3.752, 5.622, 21.656], [4.869, 0.367, 21.941], [6.216, 8.93, 14.162], [4.953, 0.525, 19.865], [7.535, 9.11, 23.045], [3.754, 2.119, 21.654], [10.267, 7.277, 19.847], [9.004, 5.614, 21.656], [6.28, 2.111, 21.458], [8.679, 0.361, 23.467], [9.057, 5.528, 17.44], [0.632, 9.217, 19.424], [2.286, 9.115, 23.049], [9.07, 5.702, 19.368], [3.43, 3.869, 23.468], [0.992, 2.163, 18.386], [4.61, 3.365, 19.719], [8.679, 3.859, 23.466], [4.869, 3.87, 21.942], [8.684, 7.363, 23.473], [7.531, 2.11, 23.042], [2.717, 0.938, 15.984], [7.726, 3.582, 19.077], [3.505, 7.797, 14.386], [2.284, 2.117, 23.044], [4.659, 4.105, 16.644], [0.988, 3.867, 23.418], [9.006, 9.11, 21.655], [3.952, 9.512, 18.857], [7.949, 6.804, 14.399], [10.123, 7.362, 21.947], [10.119, 3.862, 21.942], [1.035, 9.106, 21.464], [7.534, 5.612, 23.045], [10.112, 0.385, 19.919], [7.804, 9.339, 19.353], [3.435, 7.369, 23.475], [9.576, 2.19, 19.055], [2.319, 10.406, 19.719], [4.036, 0.842, 14.608], [1.002, 1.783, 15.44], [6.282, 9.109, 21.46], [6.242, 7.363, 23.418], [2.463, 6.342, 18.336], [6.354, 5.511, 16.842], [6.238, 3.866, 23.416], [2.283, 5.618, 23.048], [2.088, 8.29, 18.484], [1.03, 2.111, 21.46], [7.491, 7.043, 19.262], [7.77, 4.004, 16.967], [6.282, 5.612, 21.46], [7.744, 0.848, 19.11], [1.032, 5.611, 21.462], [10.02, 3.952, 19.902], [7.628, 3.535, 15.113], [3.43, 0.368, 23.466], [9.003, 2.11, 21.652], [4.283, 8.205, 17.034], [0.992, 7.362, 23.423], [0.988, 0.367, 23.417], [3.674, 0.612, 17.692], [5.752, 7.021, 18.172], [4.172, 5.528, 17.952], [10.12, 0.361, 21.942], [2.986, 3.011, 16.741], [6.678, 5.012, 13.92], [2.727, 5.748, 14.027], [1.212, 4.972, 18.048], [9.437, 2.78, 17.083], [9.989, 7.566, 15.996], [9.118, 1.418, 14.358], [2.795, 1.933, 19.457], [4.39, 9.605, 13.434], [6.191, 9.055, 18.324], [8.887, 9.283, 14.375], [6.19, 3.374, 12.394], [3.921, 2.469, 12.557], [6.007, 2.788, 17.287], [9.643, 6.19, 11.48], [2.172, 9.476, 15.908], [1.595, 6.613, 12.068], [9.395, 9.087, 18.214]]}, "run_times": ["melt and quench of 2 cells with the learned potential PET-MAD, 64 runs (162 atoms): 2,030 to 5,521 s each on 4 vCPUs (AMD EPYC, Intel Xeon).", "r²SCAN relaxation in VASP, 128 runs (162 atoms): 865 to 6,816 s each on 16 vCPUs (AMD EPYC, Intel Xeon).", "HSE06 single point in VASP, 4 runs (162 atoms): 1,138 to 2,024 s each on 16 vCPUs (AMD EPYC, Intel Xeon)."]}